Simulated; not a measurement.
{"formula": "ScHfZn4", "space_group": "F-43m", "property": "electric field gradients and quadrupole couplings", "method": {"name": "r²SCAN", "program": "dft", "known_error": "In our tests on 74 crystals, none a known magnet or with a U, 83 quadrupole couplings lay typically 10% from the measured ones, but small ones can be far off, and in four salts with nearly degenerate d orbitals Fe's Mössbauer splittings were mostly 1.6 to 3 times too large."}, "notes": ["The gradients are for atoms at rest. Vzz is the tensor's principal value of largest size. A coupling is the size of eQVzz/h, for the isotope's tabulated quadrupole moment Q (Stone, IAEA, INDC(NDS)-0833, 2021).", "Spin–orbit coupling is left out, which can move the gradients at and beside Hf. In our tests it moved some heavy elements' by next to nothing, and Bi's in Bi₂Se₃ by over half.", "The gradients are those of the magnetic state, whose order, uneven filling of the orbitals or slight distortion can give a site a gradient or an asymmetry that the structure's symmetry forbids. Where it makes a site's atoms differ, the largest is given. An NQR line leaves out the hyperfine field of that order, which would split it.", "The remaining notes are on the crystal's structure and ground state.", "r²SCAN can give a metal moments that are too large, or that the real one lacks, and can choose the wrong order."], "values": {"sites": {"Sc": {"Vzz_1e21_V_per_m2": 0.0}, "Hf": {"Vzz_1e21_V_per_m2": 0.0}, "Zn": {"Vzz_1e21_V_per_m2": 3.41, "asymmetry": 0.0, "Vzz_axis": "along ⟨111⟩", "isotope": "67Zn", "quadrupole_coupling_size_MHz": 10.1, "highest_NQR_line_MHz": 3.02}}}, "structure": {"cell": {"a": 7.318}, "sites": [["Sc", "4a", 0, 0, 0], ["Hf", "4c", 0.25, 0.25, 0.25], ["Zn", "16e", 0.6247, 0.6247, 0.6247]], "relaxed_in": "r²SCAN", "starting_structure": "a calculated one from the Alexandria database"}, "ground_state": {"method": "r²SCAN", "program": "dft", "energy_above_hull_meV_per_atom": 41, "magnetic_order": "ferromagnetic"}, "notes_on_the_results": {"notes": ["Among the atoms of Zn, Vzz lies along 4 different directions."]}, "run_times": {"this_property": ["r²SCAN single point with electric field gradients (6 atoms, 16×16×16 k-mesh, spin-polarised): 68 s on 16 vCPUs (Intel Xeon).", "r²SCAN single point with electric field gradients (6 atoms, 12×12×12 k-mesh, spin-polarised): 85 s on 4 vCPUs (Intel Xeon).", "Together these used 24 vCPU-minutes."]}}